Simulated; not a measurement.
{"formula": "HgGa4As4S", "space_group": "R3m", "property": "phonon spectrum", "method": {"name": "harmonic phonons by finite displacements in r²SCAN", "program": "The DFT code for the forces and phonopy 4.13 for the dynamical matrices, with our own scripts for the force constants, their interpolation and the sums", "known_error": "In our tests of r²SCAN on insulators without moments, the highest optical frequency at Γ, without any longitudinal shift, was typically 1.3% from the measured one (91 crystals) and the entropy at 298 K 1.2% (62), with nine in ten within about 6 and 4%, but one soft polar mode was 30% too low. Those tests had phonopy's usual interpolation, and not this one, which hasn't been tested against measurement. It's least sure for the softest sound waves, which it can make too stiff or too soft, and so for the displacements, above all in layers, chains or molecules."}, "notes": ["The force constants are from frozen waves at 4 distinct wavevectors, on a superlattice that is at least 8 Å across.", "The LO–TO splitting is from Born charges and ε∞ found by perturbation theory with r²SCAN.", "The optical frequencies at Γ are without the shift of the longitudinal modes.", "On a superlattice under 10 Å across the displacements may be off by 5% or more, since it has few of the long waves on which they rest.", "The sums over the modes are given whether or not the crystal survives to each temperature, and leave out anharmonicity and thermal expansion.", "An instability between the calculated wavevectors could be missed, as could a weak one to a uniform strain.", "The Debye temperature is that of a Debye spectrum with the same mean frequency, and can lie far from the usual one, which rests on the sound waves.", "Wavevectors q are in the reciprocal axes of the conventional cell.", "The values leave out spin–orbit coupling."], "caution": "The crystal's structure or ground state is in some doubt; see the notes after the results.", "values": {"has_imaginary_modes": false, "highest_frequency_cm-1": 373, "optical_frequencies_at_gamma_cm-1": [26, 26, 42, 42, 53, 53, 62, 62, 86, 106, 159, 183, 183, 195, 223, 251, 255, 255, 257, 257, 260, 260, 262, 262, 266, 271, 356], "highest_longitudinal_frequency_at_gamma_cm-1": 373, "frequencies_at_zone_boundary_cm-1": {"q = (0, 0, 3/2)": [20, 20, 23, 23, 37, 37, 47, 53, 55, 55, 62, 62, 123, 155, 183, 183, 196, 223, 253, 255, 255, 257, 257, 260, 260, 262, 262, 269, 281, 373], "q = (1/2, 0, 1/2)": [24, 45, 54, 65, 74, 78, 82, 83, 93, 99, 133, 174, 187, 200, 209, 212, 225, 231, 231, 235, 241, 246, 248, 250, 251, 254, 256, 258, 271, 336], "q = (0, 1/2, 1)": [24, 46, 56, 68, 70, 79, 79, 82, 93, 99, 134, 176, 187, 195, 210, 212, 225, 231, 231, 234, 241, 246, 248, 250, 251, 254, 256, 259, 270, 337]}, "dispersion_cm-1": {"(ζ, 0, 0)": {"ζ = 0": [0, 0, 0, 26, 27, 42, 42, 53, 53, 62, 62, 86, 106, 159, 183, 191, 195, 223, 251, 255, 255, 257, 257, 260, 260, 262, 266, 271, 283, 356], "ζ = 3/4*": [24, 41, 50, 51, 59, 65, 70, 75, 85, 106, 110, 122, 141, 162, 189, 199, 213, 229, 243, 250, 253, 254, 256, 257, 257, 258, 258, 266, 274, 339], "ζ = 3/2": [24, 46, 56, 68, 70, 79, 79, 82, 93, 99, 134, 176, 187, 195, 210, 212, 225, 231, 231, 234, 241, 246, 248, 250, 251, 254, 256, 259, 270, 337]}, "(ζ, ζ, 0)": {"ζ = 0": [0, 0, 0, 26, 27, 42, 42, 53, 53, 62, 62, 86, 106, 159, 183, 191, 195, 223, 251, 255, 255, 257, 257, 260, 260, 262, 266, 271, 283, 356], "ζ = 1/3*": [40, 43, 52, 82, 83, 84, 118, 121, 124, 126, 140, 173, 186, 188, 188, 217, 218, 218, 221, 233, 241, 245, 250, 253, 253, 255, 256, 259, 259, 336], "ζ = 1/2": [24, 46, 56, 68, 70, 79, 79, 82, 93, 99, 134, 176, 187, 195, 210, 212, 225, 231, 231, 234, 241, 246, 248, 250, 251, 254, 256, 259, 270, 337]}, "(0, 0, ζ)": {"ζ = 0": [0, 0, 0, 26, 26, 42, 42, 53, 53, 62, 62, 87, 107, 160, 183, 183, 195, 223, 253, 255, 255, 257, 257, 260, 260, 262, 262, 269, 281, 373], "ζ = 3/4*": [12, 12, 25, 26, 26, 39, 39, 54, 54, 62, 62, 73, 116, 158, 183, 183, 195, 223, 253, 255, 255, 257, 257, 260, 260, 262, 262, 269, 281, 373], "ζ = 3/2": [20, 20, 23, 23, 37, 37, 47, 53, 55, 55, 62, 62, 123, 155, 183, 183, 196, 223, 253, 255, 255, 257, 257, 260, 260, 262, 262, 269, 281, 373]}}, "density_of_states": {"bin_width_cm-1": 20, "percent_of_modes": [0, 5, 8, 8, 9, 5, 4, 2, 3, 6, 6, 7, 28, 6, 0, 0, 3, 1, 0]}, "mean_frequency_cm-1": 175, "mean_frequency_by_element_cm-1": {"Hg": 61, "Ga": 177, "As": 185, "S": 244}, "debye_temperature_of_the_mean_frequency_K": 336, "widest_gap_cm-1": 53, "branch_groups": [{"branches": 29, "range_cm-1": [0, 283], "kinetic_energy_percent": {"As": 41, "Ga": 41, "Hg": 10}}, {"branches": 1, "range_cm-1": [336, 373], "kinetic_energy_percent": {"S": 77, "Ga": 21}}], "zero_point_energy_meV_per_atom": 32.6, "vibrational_free_energy_meV_per_atom": {"50 K": 32, "100 K": 27, "200 K": 7, "298 K": -24, "600 K": -161, "1000 K": -402}, "vibrational_entropy_J_per_K_mol_atoms": {"50 K": 5.0, "100 K": 12.7, "200 K": 25.6, "298 K": 34.5, "600 K": 51.3, "1000 K": 63.9}, "isochoric_heat_capacity_J_per_K_mol_atoms": {"50 K": 7.5, "100 K": 15.0, "200 K": 21.4, "298 K": 23.2, "600 K": 24.5, "1000 K": 24.8}, "isochoric_specific_heat_at_298_K_J_per_g_K": 0.286, "mean_on_site_force_constant_N_per_m": {"Hg": 74, "Ga": 155, "As": 177, "S": 123}, "rms_displacement_along_one_axis_at_298_K_Å": {"Hg": 0.155, "Ga": 0.097, "As": 0.091, "S": 0.112}, "rms_displacement_along_one_axis_at_0_K_Å": {"Hg": 0.045, "Ga": 0.043, "As": 0.041, "S": 0.052}, "rms_displacement_by_axis_at_298_K_Å": {"Hg": {"c": 0.118, "perpendicular to c": 0.17}, "Ga": {"c": 0.097, "perpendicular to c": 0.097}, "As": {"c": 0.092, "perpendicular to c": 0.091}, "S": {"c": 0.095, "perpendicular to c": 0.12}}}, "structure": {"cell": {"a": 4.024, "c": 49.834}, "sites": [["Hg", "3a", 0, 0, 0], ["Ga", "3a", 0, 0, 0.1982], ["Ga", "3a", 0, 0, 0.4004], ["Ga", "3a", 0, 0, 0.5968], ["Ga", "3a", 0, 0, 0.7993], ["As", "3a", 0, 0, 0.0511], ["As", "3a", 0, 0, 0.2475], ["As", "3a", 0, 0, 0.4497], ["As", "3a", 0, 0, 0.8486], ["S", "3a", 0, 0, 0.6426]], "relaxed_in": "r²SCAN", "starting_structure": "a calculated one, made by putting other elements into a structure from the Materials Project or the Crystallography Open Database and relaxing it with the learned potential PET-OMat"}, "ground_state": {"method": "r²SCAN", "program": "dft", "energy_above_hull_meV_per_atom": 13, "magnetic_order": "none"}, "notes_on_the_results": {"notes": ["For the interpolation, each force constant, apart from the dipoles' part, which is summed by Ewald's method, is shared among its pair's periodic images, with weights that fall as the seventh power of their distance, and the shares are then adjusted to meet Born and Huang's conditions of rotational invariance and zero stress. That leaves the modes at the superlattice's own wavevectors as they were calculated.", "The zone's boundary is listed only where a wave doubles the cell. The softest mode there has 80% of its kinetic energy on Hg, and moves the atoms mostly perpendicular to c. Hg moves furthest.", "The dispersion's lines are in the reciprocal axes of the conventional cell, and run from Γ up to the wave that doubles the primitive cell. A point with * is interpolated, which is least sure for the lowest branches, and can make a real mode imaginary, or an imaginary one real. At ζ = 0 the longitudinal modes have their shift for that direction. On a superlattice under 10 Å across, a low mode with * can be off by half or more, as one was in our test of HfVGe.", "The remaining notes are on the crystal's structure and ground state.", "Without spin–orbit coupling, a narrow gap in r²SCAN of a compound of Sb, Te, Hg or Tl can be too wide as well as too narrow."]}, "run_times": {"this_property": ["r²SCAN single point (10 atoms, 200 k-points): 25 s on 4 vCPUs (AMD EPYC).", "r²SCAN single point, 70 runs: from 13 s (10 atoms, 200 k-points) to 1.7 min (20 atoms, 100 k-points) on 16 vCPUs (AMD EPYC), summing to 43 min.", "r²SCAN DFPT permittivity and Born charges with their ground state (10 atoms, 196 k-points, further k-points of its own for the field's response): 4.5 min on 4 vCPUs (Intel Xeon 6975P-C).", "phonopy, phonon spectrum and thermal properties from given force constants (10 atoms): 2 s on 4 vCPUs (Intel Xeon).", "phonopy, phonon spectrum and thermal properties from given force constants (10 atoms): 14 s on 1 vCPU (Intel Xeon).", "phonopy, phonon density of states from given force constants (10 atoms): 5 s on 1 vCPU (Intel Xeon).", "phonopy, phonon dispersion from given force constants (10 atoms): 1 s on 1 vCPU (Intel Xeon).", "Together these used 12 vCPU-hours."]}}